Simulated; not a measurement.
{"formula": "Y2ScRh4Ge3", "space_group": "P-4m2", "property": "optical response and colour of a metal", "method": {"name": "r²SCAN", "program": "dft", "known_error": "In our tests on 21 metals, its reflectance near 633 nm missed the measured one by 4 percentage points in the median, but by 19 to 28 in copper, TiN and AuAl₂, and in an earlier test by 38 in VN."}, "notes": ["The spectrum is that of independent particles, without local fields or spin–orbit coupling. The free electrons' damping isn't calculated, but taken as 0.1 eV. The transitions between bands are smeared by 0.1 eV, and their lifetimes, which would smooth peaks and dips, are left out.", "A reflectance is a flat surface's at normal incidence, and the colour is that of its mirror reflection in daylight. They and ε are means over polarisations. The film is free-standing and has that mean ε, and the sunlight is AM1.5G. The sphere is far smaller than the wavelength, and a value for a range is a mean over photon energy. The dip is the lowest clear local minimum from 390 to 750 nm, and its place is only rough.", "The lowest plasmon is taken as the first energy at which ε₁ rises through zero with an ε₂ under 2, or under 5 if that zero is sharp. The strongest peak of energy loss can lie far higher. Over 8 eV ε₁ often grazes zero, so the plasmon can be many eV wide, and another zero could have counted. Its energy hasn't been tested against measurement."], "structure": {"cell": {"a": 4.075, "c": 10.892}, "sites": [["Y", "2g", 0, 0.5, 0.266], ["Sc", "1a", 0, 0, 0], ["Rh", "1c", 0.5, 0.5, 0.5], ["Rh", "1d", 0, 0, 0.5], ["Rh", "2g", 0, 0.5, 0.8489], ["Ge", "1b", 0.5, 0.5, 0], ["Ge", "2g", 0, 0.5, 0.6258]], "relaxed_in": "r²SCAN", "starting_structure": "a calculated one from the Alexandria database"}, "values": {"unscreened_plasma_energy_of_free_electrons_eV": 3.41, "least_unscreened_plasma_energy_over_polarisations_eV": 3.03, "polarisation_of_plasmon_and_onset": "across c", "lowest_plasmon_eV": 15.04, "interband_onset_eV": null, "reflectance_percent": {"450 nm": 51, "550 nm": 48, "633 nm": 47, "650 nm": 46}, "permittivity_at_633_nm": {"ε1": 5.8, "ε2": 17}, "dip_in_reflectance": {"wavelength_nm": 700, "reflectance_percent": 45}, "interband_ε2": {"0.5 eV": 53, "0.75 eV": 42, "1 eV": 32, "1.25 eV": 21, "1.5 eV": 18, "2 eV": 17, "3 eV": 12, "5 eV": 7.8}, "colour_CIELAB": {"L*": 75, "a*": 0, "b*": -2, "C*": 2}, "sunlight_absorbed_by_an_opaque_piece_percent": 47, "daylight_through_a_10_nm_film_percent": 26, "width_of_hyperbolic_range_eV": 0.0, "absorption_of_a_small_sphere_in_water_um2_per_um3": {"400 to 700 nm": 15, "700 to 1350 nm": 6.7}, "mean_interband_ε2_from_800_to_2500_nm": 32}, "ground_state": {"method": "r²SCAN", "program": "dft", "energy_above_hull_meV_per_atom": 49, "magnetic_order": "none"}, "notes_on_the_results": {"notes": ["The free electrons' plasma energy is 3.41 eV (3.6 across c and 3.0 along c). The plasmon is given for light polarised across c, where the crystal conducts best. That polarisation's ε₁ first rises through zero at 0.75 eV, but with an ε₂ of 33 that is too damped to count as a plasmon. The lowest zero that is sharp, or has little loss, is the plasmon at 15.04 eV.", "Up to 8 eV, the mean ε₂ of the transitions between bands has a local peak of 19 at 2.5 eV. For light polarised across c, the ε₂ of the transitions between bands is already over 1 at 0.3 eV, the lowest energy that is looked at, so no onset is given. A clear window, in which it stays under 1 just above the plasmon, is looked for only where the plasmon lies under 5 eV.", "At 633 nm, depending on the polarisation, it reflects 46% across c and 51% along c, a contrast of 5 points.", "The absorption of a small sphere of it in water has no strong, clear peak between 0.5 and 5 eV, but rises to 59 μm² per μm³ by 5 eV. The sphere's plasmon needs ε₁ near −3.5 and a small ε₂.", "From 3.28 eV to 4.53 eV, ε₁ is negative for one polarisation and positive for another, and that is the widest of several such stretches. But to count as hyperbolic it has to be larger in size than ε₂ in both, and no such range is 0.05 eV wide. Within that stretch it comes nearest at 3.60 eV, where ε is 2.1 + 9.9i across c and −3.8 + 12i along c."]}, "run_times": {"this_property": ["r²SCAN single point with independent-particle optics (10 atoms, 324 k-points, 162-point k-mesh for the optics, 163 bands, k·p interpolation between the k-points): 2.0 min on 4 vCPUs (AMD EPYC)."]}}